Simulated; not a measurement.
{"formula": "LiCeO2", "space_group": "P2_1/c", "property": "Bader charges", "method": {"name": "r²SCAN+U (U = 1 eV on Ce), with Bader's analysis of the density", "program": "our DFT code", "known_error": "In our tests on over 100 crystals, our DFT code's and VASP's mean charges of an element differed by 0.01 e in the median, and by about 0.3 e at most, in perchlorates, where our DFT code's match a calculation with all the electrons."}, "notes": ["A Bader charge is not an oxidation state: in a salt it's usually smaller, and in an alloy it also counts how the atoms share the space.", "Our own script averages the atoms' charges, and gives any maximum of the density on a bond between two like atoms of a non-metal or metalloid to those atoms.", "The remaining notes are on the crystal's structure and ground state.", "In our tests on UO₂, CeO₂ and CeF₃, the gap in r²SCAN+U was about 1 to 3 eV too narrow (against the measured gaps in Chen and Kaltsoyannis, J. Phys. Chem. C 126, 11426, 2022; Lukens et al., Chemical Science, 2023; and Itoh et al., Journal of Luminescence, 2009).", "r²SCAN+U can choose the wrong magnetic order, or give one to a crystal that really has none."], "caution": "The crystal's structure or ground state is in some doubt; see the notes after the results.", "values": {"mean_charges_e": {"Li": 0.88, "Ce": 2.05, "O": -1.46}, "mean_basin_volumes_Å3": {"Li": 3.1, "Ce": 17.6, "O": 15.1}}, "structure": {"cell": {"a": 5.815, "b": 6.126, "c": 5.837, "beta": 102.11}, "sites": [["Li", "4e", 0.1671, 0.1404, 0.1897], ["Ce", "4e", 0.2969, 0.5714, 0.1942], ["O", "4e", 0.0725, 0.6316, 0.7996], ["O", "4e", 0.4095, 0.2409, 0.9853]], "relaxed_in": "r²SCAN+U (U = 1 eV on Ce)", "starting_structure": "a calculated one from the Materials Project"}, "ground_state": {"method": "r²SCAN+U", "program": "our DFT code", "energy_above_hull_meV_per_atom": 12, "magnetic_order": "ferromagnetic", "kind_of_order_is_decided_in_this_method": false}, "notes_on_the_results": {"notes": ["The remaining notes are on the crystal's structure and ground state.", "The magnetic order is undecided, since the lowest states are too close to rank with confidence.", "The gap depends on the order: in r²SCAN+U and on the same k-points, another state, with opposed spins and no net moment, has a gap that is 0.12 eV wider."]}, "run_times": {"this_property": ["Our DFT code, r²SCAN+U single point with Bader charges (16 atoms, 200 k-points, spin-polarised): 45 s on 16 vCPUs (AMD EPYC)."]}}